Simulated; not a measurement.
{"formula": "Sc4NiBi2", "space_group": "I4/mcm", "property": "Bader charges", "method": {"name": "r²SCAN, with Bader's analysis of the density", "program": "our DFT code", "known_error": "In our tests on over 100 crystals, our DFT code's and VASP's mean charges of an element differed by 0.01 e in the median, and by about 0.3 e at most, in perchlorates, where our DFT code's match a calculation with all the electrons."}, "notes": ["A Bader charge is not an oxidation state: in a salt it's usually smaller, and in an alloy it also counts how the atoms share the space.", "Our own script averages the atoms' charges, and gives any maximum of the density on a bond between two like atoms of a non-metal or metalloid to those atoms.", "Electrons between the atoms, as in an electride, count as an atom's unless the density has a maximum there.", "The values leave out spin–orbit coupling."], "caution": "The crystal's structure or ground state is in some doubt; see the notes after the results.", "values": {"mean_charges_e": {"Sc": 1.42, "Ni": -2.36, "Bi": -1.66}, "mean_basin_volumes_Å3": {"Sc": 13.0, "Ni": 24.9, "Bi": 44.2}}, "structure": {"cell": {"a": 11.048, "c": 5.412}, "sites": [["Sc", "16k", 0.0795, 0.1954, 0], ["Ni", "4a", 0, 0, 0.25], ["Bi", "8h", 0.1435, 0.6435, 0]], "relaxed_in": "r²SCAN", "starting_structure": "a calculated one, made by putting other elements into a structure from the Materials Project or the Crystallography Open Database and relaxing it with the learned potential PET-OMat"}, "ground_state": {"method": "r²SCAN", "program": "our DFT code", "energy_above_hull_meV_per_atom": 18, "magnetic_order": "none"}, "notes_on_the_results": {"notes": ["The remaining notes are on the crystal's structure and ground state.", "The ground state's bands, in r²SCAN, touch or overlap only slightly, and that functional can close a real gap."]}, "run_times": {"this_property": ["Our DFT code, r²SCAN single point with Bader charges (14 atoms, 320 k-points): 61 s on 4 vCPUs (AMD EPYC)."]}}